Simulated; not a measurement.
{"formula": "HfVGe", "space_group": "P4/nmm", "property": "surface energy and work function", "of": {"face": "(0 0 1)", "termination": "Hf, with Ge at 0.81 Å beneath it as cut"}, "method": {"name": "r²SCAN on a slab", "program": "dft", "known_error": "In our r²SCAN tests on four faces of Fe and Ni, work functions were 0.25 to 1.0 eV too low, and Fe's mean surface energy matched measurement; other magnets' are untested."}, "notes": ["The slab was started in the crystal's magnetic order, and no other was tried at the face.", "The surface stress is rough: in our test on one face of a metal, it went from 0.8 to 1.9 N/m with the mesh and the thickness.", "The moments are sizes, for each element's outermost atoms, however deep those lie. Each is within a sphere whose radius is about 0.4 of its atom's shortest bond, so a change in that bond at the face changes the value by that alone.", "The cut breaks 29.4 Hf–Hf (3.29 Å) and 14.7 Hf–Ge (2.81 Å) bonds per nm², for the two new faces together.", "The slab is bare and stoichiometric. A learned potential (PET-OMat) chose its cut and starting positions, from which r²SCAN relaxed it. A reconstruction may have been missed, and no other thickness was tried.", "The values leave out spin–orbit coupling."], "caution": "The crystal's structure or ground state is in some doubt; see the notes after the results.", "structure": {"origin_choice": 2, "cell": {"a": 3.691, "c": 7.26}, "sites": [["Hf", "2c", 0.25, 0.25, 0.3622], ["V", "2a", 0.75, 0.25, 0], ["Ge", "2c", 0.25, 0.25, 0.7496]], "relaxed_in": "r²SCAN", "starting_structure": "a calculated one from the Open Quantum Materials Database", "slab": {"atoms": 12, "thickness_A": 14.5, "surface_cell": {"a": 3.69, "b": 3.69, "gamma": 90.0}}}, "values": {"surface_energy_J_per_m2": 2.33, "work_function_eV": 2.95, "tensile_surface_stress_averaged_over_directions_N_per_m": -2.3, "outer_atoms_move_out_from_slab_middle_A": {"Hf": -0.28}, "moment_within_spheres_of_topmost_atoms_μB": {"V": 0.75}, "their_moment_within_spheres_in_the_crystal_μB": {"V": 0.73}}, "ground_state": {"method": "r²SCAN", "program": "dft", "energy_above_hull_meV_per_atom": 0, "magnetic_order": "antiferromagnetic", "kind_of_order_is_decided_in_this_method": false}, "notes_on_the_results": {"notes": ["The remaining notes are on the crystal's structure and ground state.", "The magnetic order is undecided, since the lowest states are too close to rank with confidence. Only some starts reach its moments, and DFT often gives such a metal moments that the real one lacks, so this one's may not be real."]}, "run_times": {"this_property": ["The learned potential PET-OMat, first guess at the structure, which DFT may not use (12 atoms): 6 s on 4 vCPUs (AMD EPYC).", "The learned potential PET-OMat, screening and relaxations of candidate slabs, 3 runs (at most 96 atoms): from 39 s (1 face) to 2.1 min (12 faces) on 16 vCPUs (AMD EPYC), summing to 4.0 min.", "r²SCAN relaxation in a fixed cell (12 atoms, 100 k-points, spin-polarised, cell with vacuum, 5 steps): 2.3 min on 4 vCPUs (Intel Xeon 6975P-C).", "r²SCAN relaxation in a fixed cell, 3 runs (30 k-points, spin-polarised, cell with vacuum): from 3.1 min (36 atoms, 6 steps) to 28 min (48 atoms, 8 steps) on 16 vCPUs (AMD EPYC), summing to 48 min.", "r²SCAN single point, 2 runs (12 atoms, spin-polarised): 79 s (1,125 k-points) and 2.6 min (225 k-points, cell with vacuum) on 4 vCPUs.", "r²SCAN single point, 3 runs (spin-polarised): from 78 s (12 atoms, 1,080 k-points) to 1.9 min (36 atoms, 60 k-points, cell with vacuum) on 16 vCPUs (AMD EPYC), summing to 5.0 min.", "r²SCAN single point, 2 runs (48 atoms, 60 k-points, spin-polarised, cell with vacuum): 4.5 to 7.7 min each on 32 vCPUs (AMD EPYC).", "Together these used 22 vCPU-hours.", "These runs were for 4 cuts of its faces together."]}}